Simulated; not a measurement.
{"formula": "Cs3HS2O8", "space_group": "C2/m", "property": "relaxed structure and formation energy", "method": {"name": "r²SCAN", "program": "dft", "known_error": "On oxides and halides in our tests, it missed measured formation enthalpies by 0.07 eV per atom and volumes by 1% on average. Its competing phases and elements may have used any of our builds. Put on one zero, their energies agreed within 0.13 meV per atom in nine of ten, but about one magnetic run in fifty ended in another state."}, "notes": ["A learned potential took the relaxation's first steps, and DFT finished it. No distortion of lower symmetry was looked for, except any that an order of spins or orbitals brings, so the crystal may be unstable against one.", "The hull is built from a list of measured and predicted phases of these elements, in the same method. Most of those were relaxed by a learned potential and then loosely by DFT, which in a few left the potential's cell as it was.", "A label such as Cs1 counts that element's sites, in the structure's order.", "The formation energy is relative to bcc Cs, H₂ molecules, orthorhombic S₈ and O₂ molecules.", "The gap in r²SCAN is typically 20 to 30% too narrow, by our tests."], "values": {"formation_energy_eV_per_atom": -1.857, "energy_above_hull_meV_per_atom": 2, "cohesive_energy_eV_per_atom": 4.22, "band_gap_eV": 6.19, "gap_is_direct": true, "least_direct_gap_eV": 6.19, "density_g_per_cm3": 3.87, "volume_Å3_per_atom": 18.12, "magnetic_order": "none", "dimensions_of_bonding": 3, "is_polar": false, "nearest_neighbours_Å": {"H–O": 1.21, "S–O": 1.46, "Cs–O": 3.11}, "neighbours": {"Cs1": "10 O (4 at 3.11, 2 at 3.13 and 4 at 3.35 Å)", "Cs2": "10 O at 3.16 to 3.47 Å", "H": "2 O at 1.21 Å (180° apart)", "S": "4 O (1 at 1.46, 2 at 1.47 and 1 at 1.55 Å)", "O1 and O3": "1 S at 1.46 to 1.47 Å and 4 Cs at 3.11 to 3.47 Å", "O2": "1 H at 1.21 Å, 1 S at 1.55 Å and 3 Cs at 3.35 Å"}, "shortest_distances_of_other_pairs_Å": {"Cs–S": 3.67, "Cs–Cs": 3.91}, "lowest_mixture_of_other_formulas": [{"formula": "Cs2SO4", "space_group": "Pnma", "share_of_atoms": 0.5, "formation_energy_eV_per_atom": -2.043, "structure_is_from": "the Materials Project"}, {"formula": "CsHSO4", "space_group": "P2_1/c", "share_of_atoms": 0.5, "formation_energy_eV_per_atom": -1.675, "structure_is_from": "the Materials Project"}], "energy_above_that_mixture_meV_per_atom": 2}, "structure": {"cell": {"a": 10.587, "b": 6.238, "c": 8.239, "beta": 111.2}, "sites": [["Cs", "2a", 0, 0, 0], ["Cs", "4i", 0.1974, 0, 0.613], ["H", "2b", 0, 0.5, 0], ["S", "4i", 0.4308, 0, 0.233], ["O", "4i", 0.3012, 0, 0.2589], ["O", "4i", 0.3978, 0, 0.0341], ["O", "8j", 0.0106, 0.3052, 0.3027]], "relaxed_in": "r²SCAN", "before_relaxation": {"source": "a calculated one, made by putting other elements into a structure from the Materials Project or the Crystallography Open Database and relaxing it with the learned potential PET-OMat", "space_group": "C2/m", "cell": {"a": 10.822, "b": 6.314, "c": 8.501, "beta": 111.84}, "sites": [["Cs", "2a", 0, 0, 0], ["Cs", "4i", 0.1982, 0, 0.6222], ["H", "2b", 0, 0.5, 0], ["S", "4i", 0.4307, 0, 0.2277], ["O", "4i", 0.3013, 0, 0.2483], ["O", "4i", 0.3994, 0, 0.0328], ["O", "8j", 0.0093, 0.3059, 0.2978]]}}, "notes_on_the_results": {"notes": ["Another structure of this formula, one built by analogy with a form of Cs₃HSe₂O₈, in space group Cm, lies 2 meV per atom below the crystal, which counts as a tie, and has nearly the same volume.", "No moments survive from a start with parallel spins.", "The band gap is direct, at Γ. The valence bands are as high at the zone-boundary point k = (0, 0, 0.5), to within 0.01 eV. Here k is in the reciprocal axes of the conventional cell."]}, "run_times": {"relaxation_and_ground_state": ["r²SCAN single point, 2 runs (14 atoms): 20 s (144 k-points) and 31 s (45 k-points, spin-polarised) on 4 vCPUs (Intel Xeon).", "r²SCAN relaxation (14 atoms, 45 k-points, 6 steps): 7 s on 16 vCPUs (AMD EPYC).", "r²SCAN single point with band energies (14 atoms, 45 k-points, bands at 86 k-points): 6 s on 16 vCPUs (AMD EPYC).", "r²SCAN single point with band energies (14 atoms, 45 k-points, bands at 28 k-points): 7 s on 4 vCPUs (AMD EPYC).", "Together these used 7.3 vCPU-minutes."]}}